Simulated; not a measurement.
{"material": "amorphous SiO₂/largely crystalline HfO₂ with an oxide layer of 75% Gd and 25% Ba", "family": "dipole layers between amorphous silica and largely crystalline hafnia", "design": {"dopant": "Ba", "codopant": "Gd", "share": 75}, "added_cations_1e14_per_cm2": {"Ba": 1.81, "Gd": 5.44}, "method": "Learned potentials made this structure. NEP89 quenched the two films, and PET-MAD relaxed them, and then, with every mass set to 25 u, melted the middle of the stack at 5000 K, held it at 3200 K for 4.5 ps, cooled it to 1400 K in 9 ps and then to 100 K, and relaxed it. r²SCAN in VASP at 420 eV (PAW, Γ point, dipole correction) then relaxed it for up to 12 steps, towards 0.12 eV/Å. Atoms tagged 0 stayed where the potentials put them, and those tagged 2 moved as one body. A threshold shift is the vacuum step of a blank, which is the same stack with a layer of HfO₂, less this stack's. The learned potential is poor for open 4f shells, so it melted Y in place of Gd, and only the DFT relaxation tells the two apart. There Gd is trivalent, with its 4f electrons held in the core, so their levels are left out of the gap. Our DFT code has no PAW file of Eu, Gd or Yb with 4f in the core, so VASP calculated these cells. The undoped ones are our DFT code's.", "check_against_measurements": "This method missed its check: for six elements, differences between mean shifts were 0.32 V off, where 0.25 was allowed and predicting no change gives 0.44. That supports a large change's direction, and not its size. The other quantities are unchecked. No measured shift was compared for Ba. Measured with Gd alone, in other stacks: about −0.35 V from a cap of unknown dose, though +0.11 V without the gate's silicon overlayer (Caraveo-Frescas et al., Applied Physics Letters, 2012).", "limits": "There is no silicon channel, gate metal or fixed charge, and the layer was put at the interface by hand. The potentials have no explicit long-range electrostatics. PET-MAD's energies favour large dipoles more than r²SCAN's do, so it probably exaggerates differences between layers. The slab's free faces can set its gap. The melt's height is fixed by an assumed volume for each oxide, which the added thickness mostly repeats.", "note": "This is one small glass. Its step scatters from glass to glass by 0.6 to 1.2 V, depending on the layer, so only the mean of many is a prediction. A state's shares are of its weight inside VASP's PAW spheres, and another division would give other shares.", "zero_of_the_shifts": "The blank only adds HfO₂ to HfO₂, which should shift nothing, yet its vacuum step lies 0.26 ± 0.05 V from that of the stack with no layer, for an unknown cause. So the zero of these shifts is unsure by about that much, and those from the blank were mostly more negative than the measured ones.", "threshold_shift_of_all_cells_V": {"mean": -0.857, "standard_error": 0.074, "cells": 128, "mean_from_the_stack_with_no_layer": -0.592}, "r2SCAN": {"vacuum_step_hafnia_less_silica_eV": -1.375, "slab_gap_eV": 3.656, "highest_filled_state_shares": {"Si": 0.02, "O": 0.97, "Hf": 0.0, "Gd": 0.0, "Ba": 0.01}, "lowest_empty_state_shares": {"Si": 0.0, "O": 0.14, "Hf": 0.86, "Gd": 0.0, "Ba": 0.0}, "threshold_shift_V": -0.021, "largest_force_left_eV_per_angstrom": 0.39, "dopants": {"Ba": {"effective_coordination_number": 5.45, "oxygen_bond_angstrom": 2.687, "share_of_its_oxygens_on_Si": 0.77, "share_of_its_oxygens_on_Hf": 0.23}, "Gd": {"effective_coordination_number": 4.7, "oxygen_bond_angstrom": 2.248, "share_of_its_oxygens_on_Si": 0.55, "share_of_its_oxygens_on_Hf": 0.41}}, "Si_O_Si_bridges": 42, "oxygens_on_one_Si": 12, "O_O_bonds": 0}, "structure_from_the_learned_potentials": {"cell_angstrom": [10.5, 10.5, 29.0], "elements": "Si O O Si O O O O O O O O O O Si O O O O Si O Si O Si O O O Si O O Si O Si Si O O O O O Si O O Si Si Si Si Si O O O O O O Si Si O O O Si Si Si Si O O O O O O Si Si O O O O Hf O O Hf Hf O O Hf O O O O O Hf Hf O O Hf Hf O O Hf O O O O O Hf O O O Hf Hf Hf O O Hf O O O Hf O O O O O O O O Hf O Hf Hf Hf Hf O O O O O O O O Hf Hf Hf Hf O O O Gd O Gd Gd O Gd Ba O O O O Gd Ba O O O O O Gd", "tags": "1001111100110100100000001010110110011001000101000001100100111100111110012212212222211111122211212111212122211212122211221122112121112212122211111111111111111111111", "positions_angstrom": [[5.384, 5.9, 9.678], [6.033, 1.217, 6.122], [3.886, 8.082, 8.438], [3.453, 3.019, 14.013], [1.114, 1.754, 11.548], [10.23, 7.388, 11.23], [10.124, 0.67, 9.554], [6.153, 7.29, 9.802], [4.447, 2.524, 7.848], [1.002, 2.716, 5.085], [3.24, 2.93, 12.373], [7.524, 3.488, 12.378], [8.086, 0.843, 7.807], [1.417, 8.191, 9.505], [3.244, 1.565, 8.378], [6.092, 9.52, 7.654], [1.411, 5.425, 11.582], [9.304, 9.105, 7.856], [6.905, 5.936, 5.85], [1.547, 9.244, 5.689], [5.449, 5.414, 8.101], [9.769, 4.477, 8.317], [0.288, 3.91, 7.217], [2.596, 6.413, 5.812], [5.779, 1.015, 12.205], [10.462, 9.365, 5.409], [8.039, 9.827, 10.105], [6.982, 0.121, 6.824], [6.373, 4.831, 10.527], [6.952, 6.209, 12.698], [2.14, 1.703, 5.7], [9.026, 5.256, 11.36], [2.863, 6.235, 11.713], [4.805, 9.402, 8.625], [7.857, 9.764, 5.756], [8.936, 3.398, 9.123], [2.34, 7.817, 11.798], [8.753, 5.523, 7.627], [1.642, 5.239, 5.214], [2.714, 1.754, 11.428], [5.622, 3.816, 5.949], [9.032, 7.354, 5.793], [8.516, 5.862, 6.063], [8.751, 2.628, 13.125], [4.952, 2.414, 6.298], [10.4, 0.785, 11.158], [9.152, 8.893, 6.221], [4.192, 6.049, 5.792], [2.104, 0.169, 5.148], [2.278, 7.878, 5.107], [9.487, 4.816, 5.202], [3.045, 2.066, 9.875], [0.434, 9.793, 11.61], [5.515, 5.344, 6.465], [2.284, 7.912, 8.189], [5.244, 9.827, 10.158], [2.138, 6.531, 7.367], [2.01, 1.713, 7.336], [8.918, 10.312, 8.861], [1.014, 8.381, 11.055], [10.472, 5.79, 10.87], [7.485, 4.996, 11.753], [3.814, 0.082, 8.216], [1.738, 9.137, 7.292], [0.17, 5.423, 9.332], [9.158, 1.436, 12.003], [3.892, 5.923, 10.42], [3.304, 0.261, 11.748], [4.871, 10.267, 11.745], [0.465, 4.179, 5.627], [3.65, 2.209, 5.35], [5.382, 8.958, 12.541], [7.37, 10.02, 23.849], [2.122, 3.008, 23.866], [7.66, 8.224, 19.803], [2.123, 10.013, 23.854], [4.566, 6.506, 23.915], [2.4, 8.233, 19.733], [5.995, 3.009, 22.375], [9.81, 3.012, 23.912], [7.37, 3.016, 23.842], [0.75, 10.014, 22.382], [9.812, 6.516, 23.906], [1.173, 4.794, 18.112], [8.811, 9.925, 20.014], [4.04, 1.238, 18.182], [6.232, 6.581, 20.172], [5.159, 3.132, 18.182], [7.544, 4.922, 19.802], [2.122, 6.516, 23.865], [4.566, 3.003, 23.91], [0.752, 3.015, 22.391], [2.516, 4.804, 19.675], [8.935, 8.225, 18.129], [10.135, 4.763, 22.097], [4.972, 9.976, 18.612], [2.159, 8.261, 21.902], [9.666, 10.314, 16.648], [6.213, 9.946, 20.304], [2.208, 3.636, 14.825], [7.407, 8.263, 21.897], [10.23, 6.466, 18.398], [10.133, 8.265, 22.091], [1.071, 6.474, 20.196], [2.162, 4.766, 21.909], [8.665, 8.264, 23.479], [3.414, 1.256, 23.488], [7.577, 1.068, 19.849], [3.923, 4.764, 17.923], [7.408, 4.771, 21.893], [2.531, 1.292, 19.765], [4.565, 10.006, 23.913], [8.798, 6.562, 19.965], [9.812, 10.014, 23.905], [8.662, 1.264, 23.476], [7.405, 1.264, 21.891], [3.555, 10.008, 20.055], [9.091, 1.643, 18.714], [10.134, 1.267, 22.092], [4.879, 1.257, 22.091], [6.664, 0.662, 18.179], [3.638, 1.462, 14.513], [4.884, 4.76, 22.1], [3.414, 8.256, 23.488], [6.535, 2.962, 20.006], [5.036, 6.544, 18.176], [8.662, 4.763, 23.48], [10.255, 9.922, 18.535], [5.996, 10.009, 22.38], [1.06, 2.999, 20.22], [6.826, 10.184, 15.601], [3.615, 3.072, 19.858], [2.158, 1.268, 21.903], [4.882, 8.257, 22.097], [9.177, 4.437, 18.79], [7.372, 6.515, 23.859], [1.205, 1.175, 18.208], [0.753, 6.514, 22.388], [6.001, 6.51, 22.385], [3.417, 4.757, 23.493], [0.048, 3.033, 18.417], [0.965, 8.252, 18.286], [3.593, 6.51, 19.778], [3.818, 8.354, 18.103], [8.13, 1.407, 16.55], [4.925, 3.682, 14.234], [7.057, 8.325, 11.323], [7.53, 8.35, 16.361], [1.048, 10.022, 20.24], [5.32, 5.789, 14.244], [6.95, 2.245, 9.94], [5.76, 6.815, 16.148], [9.866, 6.204, 16.456], [10.163, 2.831, 16.438], [9.892, 3.618, 13.606], [0.297, 4.549, 15.31], [1.366, 0.966, 15.574], [8.038, 1.883, 14.357], [6.366, 8.336, 18.215], [6.394, 4.92, 18.212], [6.088, 2.586, 16.535], [3.595, 5.967, 13.094], [5.832, 1.38, 14.468]]}, "structure_after_r2SCAN": {"cell_angstrom": [10.5, 10.5, 29.0], "elements": "Si O O Si O O O O O O O O O O Si O O O O Si O Si O Si O O O Si O O Si O Si Si O O O O O Si O O Si Si Si Si Si O O O O O O Si Si O O O Si Si Si Si O O O O O O Si Si O O O O Hf O O Hf Hf O O Hf O O O O O Hf Hf O O Hf Hf O O Hf O O O O O Hf O O O Hf Hf Hf O O Hf O O O Hf O O O O O O O O Hf O Hf Hf Hf Hf O O O O O O O O Hf Hf Hf Hf O O O Gd O Gd Gd O Gd Ba O O O O Gd Ba O O O O O Gd", "tags": "1001111100110100100000001010110110011001000101000001100100111100111110012212212222211111122211212111212122211212122211221122112121112212122211111111111111111111111", "positions_angstrom": [[5.459, 5.87, 9.682], [6.033, 1.217, 6.122], [3.886, 8.082, 8.438], [3.687, 2.59, 13.994], [1.125, 1.668, 11.552], [10.309, 7.281, 11.282], [10.225, 0.589, 9.482], [6.209, 7.265, 9.846], [4.447, 2.524, 7.848], [1.002, 2.716, 5.085], [3.338, 2.744, 12.39], [7.55, 3.422, 12.379], [8.086, 0.843, 7.807], [1.442, 8.144, 9.524], [3.244, 1.565, 8.378], [6.092, 9.52, 7.654], [1.521, 5.327, 11.554], [9.304, 9.105, 7.856], [6.905, 5.936, 5.85], [1.547, 9.244, 5.689], [5.449, 5.414, 8.101], [9.769, 4.477, 8.317], [0.288, 3.91, 7.217], [2.596, 6.413, 5.812], [5.794, 1.044, 12.021], [10.462, 9.365, 5.409], [8.091, 9.806, 10.099], [6.982, 0.121, 6.824], [6.48, 4.783, 10.476], [7.083, 6.134, 12.632], [2.14, 1.703, 5.7], [9.171, 5.097, 11.39], [2.956, 6.151, 11.74], [4.805, 9.402, 8.625], [7.857, 9.764, 5.756], [8.947, 3.389, 9.12], [2.399, 7.732, 11.827], [8.753, 5.523, 7.627], [1.642, 5.239, 5.214], [2.718, 1.68, 11.387], [5.622, 3.816, 5.949], [9.032, 7.354, 5.793], [8.516, 5.862, 6.063], [8.77, 2.459, 13.014], [4.952, 2.414, 6.298], [10.431, 0.702, 11.091], [9.152, 8.893, 6.221], [4.192, 6.049, 5.792], [2.104, 0.169, 5.148], [2.278, 7.878, 5.107], [9.487, 4.816, 5.202], [3.008, 2.089, 9.855], [0.456, 9.713, 11.597], [5.515, 5.344, 6.465], [2.284, 7.912, 8.189], [5.284, 9.74, 10.146], [2.138, 6.531, 7.367], [2.01, 1.713, 7.336], [8.94, 10.315, 8.845], [1.069, 8.299, 11.08], [10.573, 5.696, 10.876], [7.61, 4.91, 11.692], [3.814, 0.082, 8.216], [1.738, 9.137, 7.292], [0.199, 5.418, 9.312], [9.138, 1.364, 11.815], [3.987, 5.876, 10.45], [3.292, 0.159, 11.598], [4.882, 10.285, 11.659], [0.465, 4.179, 5.627], [3.65, 2.209, 5.35], [5.426, 9.095, 12.606], [7.813, 9.356, 23.596], [2.565, 2.345, 23.613], [8.071, 7.592, 19.595], [2.566, 9.35, 23.601], [5.009, 5.842, 23.662], [2.823, 7.594, 19.491], [6.438, 2.346, 22.121], [10.253, 2.349, 23.659], [7.813, 2.353, 23.589], [1.193, 9.351, 22.129], [10.254, 5.853, 23.653], [1.51, 4.174, 17.856], [9.221, 9.299, 19.833], [4.469, 0.567, 18.013], [6.647, 5.921, 19.943], [5.504, 2.516, 17.986], [7.935, 4.251, 19.556], [2.565, 5.853, 23.611], [5.009, 2.34, 23.657], [1.195, 2.352, 22.138], [2.898, 4.168, 19.411], [9.383, 7.633, 18.019], [10.578, 4.1, 21.844], [5.393, 9.309, 18.399], [2.601, 7.598, 21.649], [10.04, 9.623, 16.444], [6.632, 9.293, 20.075], [2.429, 3.078, 14.858], [7.85, 7.6, 21.644], [10.615, 5.858, 18.242], [10.576, 7.602, 21.838], [1.474, 5.818, 19.964], [2.604, 4.103, 21.656], [9.108, 7.601, 23.226], [3.857, 0.593, 23.234], [7.981, 0.408, 19.6], [4.286, 4.155, 17.721], [7.851, 4.108, 21.64], [2.944, 0.63, 19.518], [5.008, 9.343, 23.66], [9.18, 5.891, 19.731], [10.254, 9.351, 23.652], [9.104, 0.6, 23.223], [7.848, 0.601, 21.638], [3.968, 9.341, 19.83], [9.526, 0.967, 18.506], [10.577, 0.604, 21.839], [5.322, 0.594, 21.838], [7.116, -0.082, 17.928], [3.875, 0.991, 14.32], [5.327, 4.097, 21.846], [3.857, 7.592, 23.235], [6.935, 2.296, 19.767], [5.451, 5.908, 17.994], [9.105, 4.1, 23.226], [10.65, 9.312, 18.35], [6.439, 9.346, 22.127], [1.477, 2.347, 19.962], [7.315, 9.526, 15.281], [4.001, 2.436, 19.602], [2.601, 0.605, 21.65], [5.325, 7.594, 21.844], [9.56, 3.741, 18.585], [7.815, 5.852, 23.605], [1.616, 0.536, 17.957], [1.196, 5.851, 22.134], [6.444, 5.847, 22.132], [3.86, 4.094, 23.24], [0.444, 2.372, 18.178], [1.374, 7.613, 18.073], [3.982, 5.871, 19.563], [4.237, 7.708, 17.886], [8.489, 0.78, 16.292], [5.11, 3.3, 14.236], [7.128, 8.32, 11.386], [8.085, 7.692, 16.167], [1.475, 9.388, 19.995], [5.482, 5.397, 14.153], [6.911, 2.22, 9.874], [6.121, 6.238, 16.032], [10.049, 5.724, 16.329], [10.468, 2.184, 16.217], [9.95, 3.388, 13.515], [0.542, 4.062, 15.213], [1.654, 0.32, 15.303], [8.146, 1.563, 14.184], [6.798, 7.68, 18.018], [6.763, 4.252, 17.986], [6.36, 1.85, 16.371], [3.672, 5.838, 13.123], [6.067, 0.716, 14.312]]}, "run_times": ["melt and quench of 2 cells with the learned potential PET-MAD, 64 runs (163 atoms): 2,073 to 5,103 s each on 4 vCPUs (AMD EPYC, Intel Xeon).", "r²SCAN relaxation in VASP, 128 runs (163 atoms): 1,079 to 4,768 s each on 16 vCPUs (AMD EPYC, Intel Xeon).", "HSE06 single point in VASP, 4 runs (163 atoms): 1,829 to 2,457 s each on 16 vCPUs (AMD EPYC, Intel Xeon)."]}